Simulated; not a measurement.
{"formula": "MnNb(PO4)2", "space_group": "P2_1/m", "property": "effective masses", "method": {"name": "r²SCAN+U without spin–orbit coupling or phonons, as the bare bands' conductivity masses, averaged over each edge's carriers at 300 K", "program": "The DFT code and BoltzTraP2 26.3.1"}, "notes": ["A carrier's mass is the harmonic mean over directions.", "The distance to the next band is the least at one k-point, among the states within 0.1 eV of the edge.", "A density-of-states mass is that of one band with both spins which would hold as many carriers.", "The moments are held in their order, which a real crystal may have lost at 300 K. Another order, even of nearly the same energy, can halve or double a heavy mass.", "Values are capped at 50 mₑ. A heavier mass is only rough, and the interpolation's noise can make it far too light.", "These masses can depend strongly on the U, and with the same U two codes differed by a quarter in one of our tests. Real carriers in such a crystal may hop as small polarons, which are left out.", "Coordinates of k are in the reciprocal axes of the conventional cell.", "The remaining notes are on the crystal's structure and ground state.", "r²SCAN+U can choose the wrong magnetic order, or give one to a crystal that really has none."], "caution": "Some of these results are doubtful; see the notes after them.", "values": {"electron_mass_mₑ": 11, "electron_masses_by_direction_mₑ": {"along b": 7.0, "along a": 8.4, "normal to the ab plane": "over 50"}, "electron_density_of_states_mass_mₑ": 7.4, "effective_density_of_conduction_states_at_300_K_per_cm3": 5e+20, "conduction_bottom_at": "near k = (0.5, 0.25, 0)", "distance_to_the_next_conduction_band_of_its_spin_eV": 0.0, "distance_to_the_conduction_bottom_of_the_other_spin_eV": 0.47, "hole_mass_mₑ": 8.8, "hole_masses_by_direction_mₑ": {"along a": 4.5, "normal to the ab plane": 14, "along b": 21}, "hole_density_of_states_mass_mₑ": 6.8, "effective_density_of_valence_states_at_300_K_per_cm3": 4.4e+20, "valence_top_at": "near k = (0.5, 0.25, 0)", "distance_to_the_next_valence_band_of_its_spin_eV": 0.0, "distance_to_the_valence_top_of_the_other_spin_eV": 1.42}, "structure": {"cell": {"a": 4.927, "b": 6.048, "c": 10.001, "beta": 92.26}, "sites": [["Mn", "2e", 0.0801, 0.25, 0.2187], ["Nb", "2e", 0.4176, 0.25, 0.7151], ["P", "2e", 0.6043, 0.25, 0.4144], ["P", "2e", 0.8593, 0.25, 0.9041], ["O", "2e", 0.1587, 0.25, 0.8682], ["O", "2e", 0.3008, 0.25, 0.3964], ["O", "2e", 0.6923, 0.25, 0.5628], ["O", "2e", 0.8318, 0.25, 0.0524], ["O", "4f", 0.2943, 0.5544, 0.1691], ["O", "4f", 0.2652, 0.5471, 0.6576]], "relaxed_in": "r²SCAN+U (U = 1.7 eV on Mn)", "starting_structure": "a calculated one from the Materials Project"}, "ground_state": {"method": "r²SCAN+U", "program": "dft", "energy_above_hull_meV_per_atom": 86, "magnetic_order": "ferrimagnetic", "kind_of_order_is_decided_in_this_method": false}, "notes_on_the_results": {"notes": ["Electrons, whose edge lies at a point near k = (0.5, 0.25, 0): 7.01 mₑ along b, 8.45 along a and 140 normal to the ab plane, with a harmonic mean of 11.2. Their density-of-states mass, that of one band with both spins which would hold as many carriers as all their valleys do, is 7.40 mₑ. At the edge's own wavevector, the next band of its spin lies 0.27 eV higher. Among the states within 0.1 eV of the edge, that vertical distance falls to zero. The other spin's edge lies about 0.47 eV higher.", "The gap of these bands, 0.70 eV, is well under HSE06's, 2.08, but HSE06 can overstate the gaps of such compounds, so either may be the nearer.", "The remaining notes are on the crystal's structure and ground state.", "The magnetic order is undecided, since the lowest states are too close to rank with confidence.", "The crystal has moments on Nb, which has no U, and in our tests on such compounds the gap in r²SCAN+U was typically a third of HSE06's."], "on_the_method": {"known_error": "We have no test on magnets or on bands as narrow as its electrons' and holes', whose masses depend strongly on the functional and the U, and whose real carriers often hop as small polarons."}}, "run_times": {"this_property": ["r²SCAN+U single point with band energies, 7 runs (24 atoms, 120 k-points, spin-polarised): from 19 s (bands at 2 k-points) to 56 s (bands at 320 k-points) on 16 vCPUs (AMD EPYC), summing to 4.8 min.", "BoltzTraP2, band interpolation and Boltzmann transport (24 atoms, 7 bands, 761 irreducible k-points): 34 s on 4 vCPUs (AMD EPYC).", "Together these used 79 vCPU-minutes."]}}